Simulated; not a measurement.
{"formula": "La4ZnN2", "space_group": "Cmcm", "property": "plasma frequency and Fermi velocity", "method": {"name": "r²SCAN", "program": "The DFT code and BoltzTraP2 26.3.1", "known_error": "In our tests on 28 metals, its plasma frequencies missed the measured ones by 13% in the median and were mostly too high, most of all in the magnets Fe and FeSn, at 1.7 and 2.6 times the measured."}, "notes": ["BoltzTraP2 interpolated the bands from 5054 irreducible k-points. The sums over the Fermi surface are at 300 K, without spin–orbit coupling, averaged over magnetic domains. The plasma frequency is Drude's, unscreened. All electrons are taken to have one mean free path λ, which isn't calculated. Correlations that make electrons heavier are left out.", "These are the figures of the magnetic order that is given, and can change much with that order."], "caution": "The crystal's structure or ground state is in some doubt; see the notes after the results.", "values": {"plasma_frequency_eV": 1.64, "rms_fermi_velocity_1e5_m_per_s": 1.95, "resistivity_times_mean_free_path_1e-16_ohm_m2": 38.2, "lowest_plasma_frequency_eV": 1.11, "highest_plasma_frequency_eV": 1.87, "resistivity_times_mean_free_path_along_best_axis_1e-16_ohm_m2": 30.1, "resistivity_times_mean_free_path_along_worst_axis_1e-16_ohm_m2": 76.0}, "structure": {"cell": {"a": 3.78, "b": 12.769, "c": 13.832}, "sites": [["La", "4a", 0, 0, 0], ["La", "4c", 0, 0.4278, 0.25], ["La", "8f", 0, 0.2592, 0.6065], ["Zn", "4c", 0, 0.1122, 0.25], ["N", "8f", 0, 0.3601, 0.0516]], "relaxed_in": "r²SCAN", "starting_structure": "a calculated one from the Alexandria database"}, "ground_state": {"method": "r²SCAN", "program": "dft", "energy_above_hull_meV_per_atom": 96, "magnetic_order": "antiferromagnetic"}, "notes_on_the_results": {"notes": ["The plasma frequency is 1.87 eV along a, 1.82 along b and 1.11 along c, with a root mean square of 1.64. On their own k-mesh, these sums have 0.65 states per eV and atom at the Fermi level.", "The resistivity times λ is 30.1 × 10⁻¹⁶ Ω m² along a, 31.0 along b and 76.0 along c, with a harmonic mean of 38.2.", "The remaining notes are on the crystal's structure and ground state.", "Each spin is spread over several atoms or lies between them. The spin density's absolute value adds up to 0.98 μB per formula unit, and the moments within atomic spheres, without their signs, to 0.11. The state that counts as parallel spins has a net moment of 0.64 μB per formula unit, though part of that state's own spin density is opposed, so that its absolute value adds up to 0.88. DFT often gives a metal weak moments that the real one lacks, so this one's may not be real.", "In its magnetic order, a distortion strains the crystal by up to 0.2%, which is averaged out in the structure that is given.", "Another opposed order of its spins, which wasn't relaxed, may lie as low, and would have somewhat different moments and bands."]}, "run_times": {"this_property": ["r²SCAN single point with band energies, 27 runs (28 atoms, 160 k-points, spin-polarised): from 2.9 min (bands at 106 k-points) to 20 min (bands at 320 k-points) on 16 vCPUs (Intel Xeon), summing to 4.6 h.", "BoltzTraP2, band interpolation and Boltzmann transport, 5 runs (28 atoms, 32 bands): from 5 s (258 irreducible k-points) to 26 s (1,859 irreducible k-points) on 16 vCPUs, summing to 55 s.", "BoltzTraP2, band interpolation and Boltzmann transport (28 atoms, 32 bands, 5,054 irreducible k-points): 1.8 min on 32 vCPUs (AMD EPYC).", "Together these used 74 vCPU-hours."]}}